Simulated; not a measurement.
{"series": "A free film of antipolar orthorhombic (Pbca) Hf0.5Zr0.5O2 with (100) faces, 6 layers of cations thick, at its crystal's own lattice, with n × (HF taken up) on each face of the cell", "what_changes": "the number n", "about": "These values are gathered from the members' own records, and the series may have further members that aren't given here. A pair of members is compared in the methods that have both. The methods disagree on it if two put it in opposite orders, each by more than any stated margin, and it's otherwise too close to tell if one is within that margin. Signs are counted likewise. A percentage is null where the mean size is within the margin. Agreement between methods doesn't show that they're right.", "quantities": [{"quantity": "the mean surface energy of its two faces, against free HF at 0 K, in J/m²", "methods_and_checks": ["Single points, in VASP unless another code is named, on r²SCAN+rVV10 structures that the learned potential PET-MAD searched, at 0 K with static nuclei. One-shot HSE06 is HSE06's energy and levels on r²SCAN+rVV10's orbitals, without self-consistency. It hasn't been checked against measurements. A search with twice the effort, from another seed, found a lower form, by over 0.02 J/m², in 3 of 34 films with an ending or moved ions that keep their phase. The largest gain was 0.09 J/m², or 8% of their mean surface energy. The records give the forms so found, but a film with no such start may have missed as much."], "members": [{"member": "n = 1", "note": "The bare film that its change counts from is only metastable, 0.36 J/m² over one that has left the phase, in r²SCAN+rVV10.", "r²SCAN+rVV10": 0.725, "r²SCAN": 0.541, "PBEsol": 0.492, "LDA": 0.51, "one-shot HSE06": 0.505, "HSE06": 0.5}, {"member": "n = 2", "note": "It lies on another cut of the crystal than the one that breaks the fewest bonds, on which it ended higher or left its phase. Like films may lie on either cut, and a difference between them can be mainly due to that. The bare film that its change counts from lies on another cut of the crystal, so that change includes rearranging the film from one cut to the other. The bare film that its change counts from is only metastable, 0.36 J/m² over one that has left the phase, in r²SCAN+rVV10.", "r²SCAN+rVV10": -0.898, "r²SCAN": -1.002, "PBEsol": -0.849, "LDA": -1.085, "one-shot HSE06": -0.872, "HSE06": -0.877}], "agreement": {"margin": 0.02, "all methods": {"on_each_member's_sign": {"agree": 2, "disagree": 0}, "on_each_pair's_order": {"agree": 1, "disagree": 0}}, "r²SCAN against r²SCAN+rVV10": {"on_each_member's_sign": {"agree": 2, "disagree": 0}, "on_each_pair's_order": {"agree": 1, "disagree": 0}, "mean_difference": -0.144, "mean_absolute_difference_as_percent_of_the_mean_size": 17.7, "mean_absolute_difference_in_changes_between_members_as_percent_of_their_mean_size": 4.9}, "PBEsol against r²SCAN+rVV10": {"on_each_member's_sign": {"agree": 2, "disagree": 0}, "on_each_pair's_order": {"agree": 1, "disagree": 0}, "mean_difference": -0.092, "mean_absolute_difference_as_percent_of_the_mean_size": 17.4, "mean_absolute_difference_in_changes_between_members_as_percent_of_their_mean_size": 17.4}, "LDA against r²SCAN+rVV10": {"on_each_member's_sign": {"agree": 2, "disagree": 0}, "on_each_pair's_order": {"agree": 1, "disagree": 0}, "mean_difference": -0.201, "mean_absolute_difference_as_percent_of_the_mean_size": 24.8, "mean_absolute_difference_in_changes_between_members_as_percent_of_their_mean_size": 1.7}, "one-shot HSE06 against r²SCAN+rVV10": {"on_each_member's_sign": {"agree": 2, "disagree": 0}, "on_each_pair's_order": {"agree": 1, "disagree": 0}, "mean_difference": -0.097, "mean_absolute_difference_as_percent_of_the_mean_size": 15.2, "mean_absolute_difference_in_changes_between_members_as_percent_of_their_mean_size": 15.2}, "HSE06 against r²SCAN+rVV10": {"on_each_member's_sign": {"agree": 2, "disagree": 0}, "on_each_pair's_order": {"agree": 1, "disagree": 0}, "mean_difference": -0.102, "mean_absolute_difference_as_percent_of_the_mean_size": 15.2, "mean_absolute_difference_in_changes_between_members_as_percent_of_their_mean_size": 15.2}}}, {"quantity": "the film's energy over the compound's usual crystal, against free HF at 0 K, in meV per cation", "methods_and_checks": ["Single points, in VASP unless another code is named, on r²SCAN+rVV10 structures that the learned potential PET-MAD searched, at 0 K with static nuclei. One-shot HSE06 is HSE06's energy and levels on r²SCAN+rVV10's orbitals, without self-consistency. It hasn't been checked against measurements. A search with twice the effort, from another seed, found a lower form, by over 0.02 J/m², in 3 of 34 films with an ending or moved ions that keep their phase. The largest gain was 0.09 J/m², or 8% of their mean surface energy. The records give the forms so found, but a film with no such start may have missed as much."], "members": [{"member": "n = 1", "note": "The bare film that its change counts from is only metastable, 0.36 J/m² over one that has left the phase, in r²SCAN+rVV10.", "r²SCAN+rVV10": 221.7, "r²SCAN": 190.3, "PBEsol": 176.6, "LDA": 167.6, "one-shot HSE06": 194.0, "HSE06": 193.4}, {"member": "n = 2", "note": "It lies on another cut of the crystal than the one that breaks the fewest bonds, on which it ended higher or left its phase. Like films may lie on either cut, and a difference between them can be mainly due to that. The bare film that its change counts from lies on another cut of the crystal, so that change includes rearranging the film from one cut to the other. The bare film that its change counts from is only metastable, 0.36 J/m² over one that has left the phase, in r²SCAN+rVV10.", "r²SCAN+rVV10": -226.2, "r²SCAN": -235.6, "PBEsol": -193.3, "LDA": -272.4, "one-shot HSE06": -185.9, "HSE06": -186.6}], "agreement": {"margin": 3.0, "all methods": {"on_each_member's_sign": {"agree": 2, "disagree": 0}, "on_each_pair's_order": {"agree": 1, "disagree": 0}}, "r²SCAN against r²SCAN+rVV10": {"on_each_member's_sign": {"agree": 2, "disagree": 0}, "on_each_pair's_order": {"agree": 1, "disagree": 0}, "mean_difference": -20.4, "mean_absolute_difference_as_percent_of_the_mean_size": 9.1, "mean_absolute_difference_in_changes_between_members_as_percent_of_their_mean_size": 4.9}, "PBEsol against r²SCAN+rVV10": {"on_each_member's_sign": {"agree": 2, "disagree": 0}, "on_each_pair's_order": {"agree": 1, "disagree": 0}, "mean_difference": -6.1, "mean_absolute_difference_as_percent_of_the_mean_size": 17.4, "mean_absolute_difference_in_changes_between_members_as_percent_of_their_mean_size": 17.4}, "LDA against r²SCAN+rVV10": {"on_each_member's_sign": {"agree": 2, "disagree": 0}, "on_each_pair's_order": {"agree": 1, "disagree": 0}, "mean_difference": -50.1, "mean_absolute_difference_as_percent_of_the_mean_size": 22.4, "mean_absolute_difference_in_changes_between_members_as_percent_of_their_mean_size": 1.8}, "one-shot HSE06 against r²SCAN+rVV10": {"on_each_member's_sign": {"agree": 2, "disagree": 0}, "on_each_pair's_order": {"agree": 1, "disagree": 0}, "mean_difference": 6.3, "mean_absolute_difference_as_percent_of_the_mean_size": 15.2, "mean_absolute_difference_in_changes_between_members_as_percent_of_their_mean_size": 15.2}, "HSE06 against r²SCAN+rVV10": {"on_each_member's_sign": {"agree": 2, "disagree": 0}, "on_each_pair's_order": {"agree": 1, "disagree": 0}, "mean_difference": 5.65, "mean_absolute_difference_as_percent_of_the_mean_size": 15.2, "mean_absolute_difference_in_changes_between_members_as_percent_of_their_mean_size": 15.2}}}, {"quantity": "the film's gap, in eV", "methods_and_checks": ["Single points, in VASP unless another code is named, on r²SCAN+rVV10 structures that the learned potential PET-MAD searched, at 0 K with static nuclei. One-shot HSE06 is HSE06's energy and levels on r²SCAN+rVV10's orbitals, without self-consistency. The crystals' ionisation energies in HSE06, one-shot or self-consistent, against 9 from photoemission on oxides and GaN: 7% off on average (our mark is 10%), and 3 are too large in size; the changes between them are 71% off (mark 50%), and 24 of 27 go the right way. This missed our marks. A search with twice the effort, from another seed, found a lower form, by over 0.02 J/m², in 3 of 34 films with an ending or moved ions that keep their phase. The largest gain was 0.09 J/m², or 8% of their mean surface energy. The records give the forms so found, but a film with no such start may have missed as much. With hydrogen on the faces, the levels depend on which of several nearly tied arrangements is lowest. In 33 of our first 94 watered films with several forms, those within 0.1 eV of each other differed by over 0.5 eV in the vacuum's step, and by up to 1.9 eV, or 30% of an ionisation energy. One-shot gaps are wider than self-consistent ones by 10% in TiO2, 32% in CeO2, and within 5% of them in our other compounds that had both."], "members": [{"member": "n = 1", "note": "The bare film that its change counts from is only metastable, 0.36 J/m² over one that has left the phase, in r²SCAN+rVV10.", "r²SCAN+rVV10": 4.48, "one-shot HSE06": 5.74, "HSE06": 5.63}, {"member": "n = 2", "note": "It lies on another cut of the crystal than the one that breaks the fewest bonds, on which it ended higher or left its phase. Like films may lie on either cut, and a difference between them can be mainly due to that. The bare film that its change counts from lies on another cut of the crystal, so that change includes rearranging the film from one cut to the other. The bare film that its change counts from is only metastable, 0.36 J/m² over one that has left the phase, in r²SCAN+rVV10.", "r²SCAN+rVV10": 4.51, "one-shot HSE06": 5.76, "HSE06": 5.66}], "agreement": {"margin": 0.05, "all methods": {"on_each_member's_sign": {"agree": 2, "disagree": 0}, "on_each_pair's_order": {"agree": 0, "disagree": 0, "too_close_to_tell": 1}}, "one-shot HSE06 against r²SCAN+rVV10": {"on_each_member's_sign": {"agree": 2, "disagree": 0}, "on_each_pair's_order": {"agree": 0, "disagree": 0, "too_close_to_tell": 1}, "mean_difference": 1.25, "mean_absolute_difference_as_percent_of_the_mean_size": 27.9, "mean_absolute_difference_in_changes_between_members_as_percent_of_their_mean_size": null}, "HSE06 against r²SCAN+rVV10": {"on_each_member's_sign": {"agree": 2, "disagree": 0}, "on_each_pair's_order": {"agree": 0, "disagree": 0, "too_close_to_tell": 1}, "mean_difference": 1.15, "mean_absolute_difference_as_percent_of_the_mean_size": 25.6, "mean_absolute_difference_in_changes_between_members_as_percent_of_their_mean_size": null}}}, {"quantity": "the crystal's ionisation energy through the film's faces, as their mean, in eV", "methods_and_checks": ["Single points, in VASP unless another code is named, on r²SCAN+rVV10 structures that the learned potential PET-MAD searched, at 0 K with static nuclei. One-shot HSE06 is HSE06's energy and levels on r²SCAN+rVV10's orbitals, without self-consistency. The crystals' ionisation energies in HSE06, one-shot or self-consistent, against 9 from photoemission on oxides and GaN: 7% off on average (our mark is 10%), and 3 are too large in size; the changes between them are 71% off (mark 50%), and 24 of 27 go the right way. This missed our marks. A search with twice the effort, from another seed, found a lower form, by over 0.02 J/m², in 3 of 34 films with an ending or moved ions that keep their phase. The largest gain was 0.09 J/m², or 8% of their mean surface energy. The records give the forms so found, but a film with no such start may have missed as much. With hydrogen on the faces, the levels depend on which of several nearly tied arrangements is lowest. In 33 of our first 94 watered films with several forms, those within 0.1 eV of each other differed by over 0.5 eV in the vacuum's step, and by up to 1.9 eV, or 30% of an ionisation energy. One-shot gaps are wider than self-consistent ones by 10% in TiO2, 32% in CeO2, and within 5% of them in our other compounds that had both."], "members": [{"member": "n = 1", "note": "The bare film that its change counts from is only metastable, 0.36 J/m² over one that has left the phase, in r²SCAN+rVV10.", "r²SCAN+rVV10": 8.24, "one-shot HSE06": 9.0, "HSE06": 9.05}, {"member": "n = 2", "note": "It lies on another cut of the crystal than the one that breaks the fewest bonds, on which it ended higher or left its phase. Like films may lie on either cut, and a difference between them can be mainly due to that. The bare film that its change counts from lies on another cut of the crystal, so that change includes rearranging the film from one cut to the other. The bare film that its change counts from is only metastable, 0.36 J/m² over one that has left the phase, in r²SCAN+rVV10.", "r²SCAN+rVV10": 6.99, "one-shot HSE06": 7.75, "HSE06": 7.75}], "agreement": {"margin": 0.05, "all methods": {"on_each_member's_sign": {"agree": 2, "disagree": 0}, "on_each_pair's_order": {"agree": 1, "disagree": 0}}, "one-shot HSE06 against r²SCAN+rVV10": {"on_each_member's_sign": {"agree": 2, "disagree": 0}, "on_each_pair's_order": {"agree": 1, "disagree": 0}, "mean_difference": 0.76, "mean_absolute_difference_as_percent_of_the_mean_size": 10.0, "mean_absolute_difference_in_changes_between_members_as_percent_of_their_mean_size": 0.0}, "HSE06 against r²SCAN+rVV10": {"on_each_member's_sign": {"agree": 2, "disagree": 0}, "on_each_pair's_order": {"agree": 1, "disagree": 0}, "mean_difference": 0.785, "mean_absolute_difference_as_percent_of_the_mean_size": 10.3, "mean_absolute_difference_in_changes_between_members_as_percent_of_their_mean_size": 4.0}}}, {"quantity": "the energy of the change from the bare film, against free HF at 0 K, in eV for each (HF taken up)", "methods_and_checks": ["Single points, in VASP unless another code is named, on r²SCAN+rVV10 structures that the learned potential PET-MAD searched, at 0 K with static nuclei. One-shot HSE06 is HSE06's energy and levels on r²SCAN+rVV10's orbitals, without self-consistency. It hasn't been checked against measurements. A search with twice the effort, from another seed, found a lower form, by over 0.02 J/m², in 3 of 34 films with an ending or moved ions that keep their phase. The largest gain was 0.09 J/m², or 8% of their mean surface energy. The records give the forms so found, but a film with no such start may have missed as much."], "members": [{"member": "n = 1", "note": "The bare film that its change counts from is only metastable, 0.36 J/m² over one that has left the phase, in r²SCAN+rVV10.", "r²SCAN+rVV10": -2.498, "r²SCAN": -2.39, "PBEsol": -2.214, "LDA": -2.551, "one-shot HSE06": -2.224, "HSE06": -2.223}, {"member": "n = 2", "note": "It lies on another cut of the crystal than the one that breaks the fewest bonds, on which it ended higher or left its phase. Like films may lie on either cut, and a difference between them can be mainly due to that. The bare film that its change counts from lies on another cut of the crystal, so that change includes rearranging the film from one cut to the other. The bare film that its change counts from is only metastable, 0.36 J/m² over one that has left the phase, in r²SCAN+rVV10.", "r²SCAN+rVV10": -2.593, "r²SCAN": -2.473, "PBEsol": -2.217, "LDA": -2.596, "one-shot HSE06": -2.252, "HSE06": -2.252}], "agreement": {"margin": 0.03, "all methods": {"on_each_member's_sign": {"agree": 2, "disagree": 0}, "on_each_pair's_order": {"agree": 0, "disagree": 0, "too_close_to_tell": 1}}, "r²SCAN against r²SCAN+rVV10": {"on_each_member's_sign": {"agree": 2, "disagree": 0}, "on_each_pair's_order": {"agree": 1, "disagree": 0}, "mean_difference": 0.114, "mean_absolute_difference_as_percent_of_the_mean_size": 4.5, "mean_absolute_difference_in_changes_between_members_as_percent_of_their_mean_size": 12.6}, "PBEsol against r²SCAN+rVV10": {"on_each_member's_sign": {"agree": 2, "disagree": 0}, "on_each_pair's_order": {"agree": 0, "disagree": 0, "too_close_to_tell": 1}, "mean_difference": 0.33, "mean_absolute_difference_as_percent_of_the_mean_size": 13.0, "mean_absolute_difference_in_changes_between_members_as_percent_of_their_mean_size": 96.8}, "LDA against r²SCAN+rVV10": {"on_each_member's_sign": {"agree": 2, "disagree": 0}, "on_each_pair's_order": {"agree": 1, "disagree": 0}, "mean_difference": -0.028, "mean_absolute_difference_as_percent_of_the_mean_size": 1.1, "mean_absolute_difference_in_changes_between_members_as_percent_of_their_mean_size": 52.6}, "one-shot HSE06 against r²SCAN+rVV10": {"on_each_member's_sign": {"agree": 2, "disagree": 0}, "on_each_pair's_order": {"agree": 0, "disagree": 0, "too_close_to_tell": 1}, "mean_difference": 0.308, "mean_absolute_difference_as_percent_of_the_mean_size": 12.1, "mean_absolute_difference_in_changes_between_members_as_percent_of_their_mean_size": 70.5}, "HSE06 against r²SCAN+rVV10": {"on_each_member's_sign": {"agree": 2, "disagree": 0}, "on_each_pair's_order": {"agree": 0, "disagree": 0, "too_close_to_tell": 1}, "mean_difference": 0.308, "mean_absolute_difference_as_percent_of_the_mean_size": 12.1, "mean_absolute_difference_in_changes_between_members_as_percent_of_their_mean_size": 69.5}}}, {"quantity": "the mean surface stress, in N/m", "methods_and_checks": ["Single points, in VASP unless another code is named, on r²SCAN+rVV10 structures that the learned potential PET-MAD searched, at 0 K with static nuclei. One-shot HSE06 is HSE06's energy and levels on r²SCAN+rVV10's orbitals, without self-consistency. It hasn't been checked against measurements. A search with twice the effort, from another seed, found a lower form, by over 0.02 J/m², in 3 of 34 films with an ending or moved ions that keep their phase. The largest gain was 0.09 J/m², or 8% of their mean surface energy. The records give the forms so found, but a film with no such start may have missed as much."], "members": [{"member": "n = 1", "note": "The bare film that its change counts from is only metastable, 0.36 J/m² over one that has left the phase, in r²SCAN+rVV10.", "r²SCAN+rVV10": -1.17}, {"member": "n = 2", "note": "It lies on another cut of the crystal than the one that breaks the fewest bonds, on which it ended higher or left its phase. Like films may lie on either cut, and a difference between them can be mainly due to that. The bare film that its change counts from lies on another cut of the crystal, so that change includes rearranging the film from one cut to the other. The bare film that its change counts from is only metastable, 0.36 J/m² over one that has left the phase, in r²SCAN+rVV10.", "r²SCAN+rVV10": -0.27}]}]}